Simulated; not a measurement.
{"formula": "SmNiB4", "space_group": "I4/mmm", "property": "plasma frequency and Fermi velocity", "method": {"name": "r²SCAN", "program": "Our DFT code and BoltzTraP2 26.3.1", "known_error": "In our tests on 28 metals, its plasma frequencies missed the measured ones by 13% in the median and were mostly too high, most of all in the magnets Fe and FeSn, at 1.7 and 2.6 times the measured."}, "notes": ["BoltzTraP2 interpolated the bands from 94 irreducible k-points. The sums over the Fermi surface are at 300 K, without spin–orbit coupling. The plasma frequency is Drude's, unscreened. All electrons are taken to have one mean free path λ, which isn't calculated. Correlations that make electrons heavier are left out.", "The remaining notes are on the crystal's structure and ground state.", "Sm is calculated as trivalent, with its 4f electrons held in the core, so their moment and levels are left out. Its PAW file is pslibrary's, regenerated with an added f projector that was set by agreement with VASP."], "values": {"plasma_frequency_eV": 2.79, "rms_fermi_velocity_1e5_m_per_s": 3.21, "resistivity_times_mean_free_path_1e-16_ohm_m2": 22.6, "lowest_plasma_frequency_eV": 2.79, "highest_plasma_frequency_eV": 2.8, "resistivity_times_mean_free_path_along_best_axis_1e-16_ohm_m2": 22.0, "resistivity_times_mean_free_path_along_worst_axis_1e-16_ohm_m2": 23.0}, "structure": {"cell": {"a": 7.593, "c": 8.577}, "sites": [["Sm", "4d", 0, 0.5, 0.25], ["Sm", "4e", 0, 0, 0.295], ["Ni", "8i", 0.227, 0, 0], ["B", "16l", 0.2233, 0.3876, 0], ["B", "16m", 0.2338, 0.2338, 0.1518]], "relaxed_in": "r²SCAN", "starting_structure": "a calculated one from the Materials Project"}, "ground_state": {"method": "r²SCAN", "program": "our DFT code", "energy_above_hull_meV_per_atom": 0, "magnetic_order_without_4f_moments": "none"}, "notes_on_the_results": {"notes": ["The plasma frequency is 2.79 eV in the ab plane and 2.80 along c, with a root mean square of 2.79. On their own k-mesh, these sums have 0.30 states per eV and atom at the Fermi level.", "The resistivity times λ is 23.0 × 10⁻¹⁶ Ω m² in the ab plane and 22.0 along c, with a harmonic mean of 22.6."]}, "run_times": {"this_property": ["Our DFT code, r²SCAN single point with band energies, 3 runs (24 atoms, 192 k-points): from 14 s (bands at 40 k-points) to 28 s (bands at 320 k-points) on 16 vCPUs (AMD EPYC), summing to 58 s.", "BoltzTraP2, band interpolation and Boltzmann transport, 2 runs (24 atoms, 6 bands): 4 s (94 irreducible k-points) and 5 s (40 irreducible k-points) on 4 vCPUs (Intel Xeon).", "Together these used 16 vCPU-minutes."]}}